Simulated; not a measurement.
{"material": "HfB₂ on 6H-SiC(0001)", "family": "contacts to silicon carbide", "design": {"semiconductor": "6H-SiC", "face": "(0001)", "contact": "HfB2"}, "name": "HfB₂ on 6H-SiC(0001)", "semiconductor": "6H-SiC", "semiconductor_face": "(0001)", "contact": "HfB2", "contact_structure": "AlB₂ type", "contact_space_group": "P6/mmm", "spin": "none, so any magnetic order is left out", "terminating_element": null, "segregated_element": null, "method": "Periodic cells of alternating semiconductor and contact, each with two interfaces and its own orientation of the contact, which takes the strain. The learned potential PET-MAD chose each cell's endings and arrangement. Our DFT code then relaxed all but the semiconductor's middle in r²SCAN (PAW, 480 eV). A barrier joins r²SCAN's Fermi level to the bulk's HSE06 band edges through the electrostatic potential in that middle, with spin–orbit coupling in the valence edge. It is the named face's, and the interface energy is the mean of that face's and the opposite one's. The interface energy is against the bulk semiconductor and the strained contact, whose strain energy is the learned potential's, at the chemical potentials given, which are in the middle of any range that is left free, and against the pure element for any added atoms. That with no reservoir has each cell at the potentials that favour it least, of those that the two crystals allow. A relaxation has settled once its forces are under 0.12 eV/Å and the next step promises under 0.03 eV, or once they are under 0.35 eV/Å and two steps have gained under 0.03 eV.", "check_against_measurements": {"summary": "This method failed its comparison with measurements on such contacts. Against 8 published barriers of cleanly laid or reacted contacts on bare 6H-SiC, it was 0.39 eV off (root mean square), and 0.18 eV too high on average. Seven more, on oxygen-covered 3C-SiC, were 0.71 eV too low. Over all 15, the difference between two contacts was 0.51 eV off, which is worse than the 0.41 eV of predicting none, and had the right sign in only 12 of 23 pairs that differ by 0.2 eV or more. Most compounds, and interface energies, are unchecked. The calculated gaps are 0.11 to 0.14 eV under the measured ones in Hara's thesis (Kyoto University). So these values are this method's, and aren't known to be a real contact's.", "properties": {}}, "notes": ["with one cell, the barrier is that of the arrangement found, and another search could give a different one", "on this polar face the barrier is rough, as the potential's slope in the semiconductor's middle is followed in a straight line to the face", "every interface is clean and at 0 K; the search lets the outer 3 to 4 Å of each crystal mix, which for a reactive metal can take up most or all of the contact, as that may be only 11 Å thick", "the search is short and can miss the lowest arrangement, and the barriers have no image lowering or band bending", "the k-mesh is shifted to leave out the zone's centre, so states at a band's very edge aren't sampled; a negative barrier means that the Fermi level lies in the band, and its size is rough", "VASP supplied the band edges' small steps from the k-mesh to the true extrema, and the spin–orbit shift", "the search could add or remove outer atoms, so the element that meets the contact needn't be the one that usually ends this face"], "electron_barrier_eV": 0.62, "hole_barrier_eV": 2.29, "hse06_band_gap_eV": 2.91, "interface_energy_J_per_m2": 1.58, "interface_energy_with_no_reservoir_J_per_m2": 3.15, "values_are": "means over the cells", "cells_without_a_result": 0, "barrier_standard_error_eV": 0.27, "barrier_standard_error_is": "from the 0.27 eV by which such a contact's cells usually scatter", "chemical_potentials_against_the_elements_eV": {"Si": -0.36, "C": -0.36, "Hf": -1.6, "B": -0.8}, "cells": [{"contact_face": "(0001)", "contact_strains_percent": [-1.9, -1.9], "area_angstrom2": 24.6, "formula": "C27B24Hf15Si27", "electron_barrier_eV": 0.62, "hole_barrier_eV": 2.29, "interface_energy_J_per_m2": 1.58, "rough_electron_barrier_at_the_opposite_face_eV": -0.15, "k_mesh": [6, 6, 1], "largest_force_eV_per_angstrom": 0.096, "relaxation_settled": true, "thickest_mixed_layer_angstrom": 0.0, "contact_atoms": 39, "contact_atoms_over_3.6_angstrom_from_the_semiconductors": 30, "structure_from_the_learned_potential": {"lattice_angstrom": [[0.0, 5.329, 0.0], [-4.615, -2.664, 0.0], [-1.531, -2.657, 38.57]], "species": ["B", "B", "B", "B", "B", "B", "Hf", "Hf", "Hf", "C", "C", "C", "Si", "Si", "Si", "C", "C", "C", "Si", "Si", "Si", "C", "C", "C", "Si", "Si", "Si", "C", "C", "C", "Si", "Si", "Si", "C", "C", "C", "Si", "Si", "Si", "C", "C", "C", "Si", "Si", "Si", "C", "C", "C", "Si", "Si", "Si", "C", "C", "C", "Si", "Si", "Si", "C", "C", "C", "Si", "Si", "Si", "Hf", "Hf", "Hf", "B", "B", "B", "B", "B", "B", "Hf", "Hf", "Hf", "B", "B", "B", "B", "B", "B", "Hf", "Hf", "Hf", "B", "B", "B", "B", "B", "B", "Hf", "Hf", "Hf"], "cartesian_positions_angstrom": [[-0.002, 1.77, -13.837], [-1.541, 4.434, -13.837], [-3.079, 1.77, -13.837], [-0.002, 3.547, -13.836], [-3.079, -1.782, -13.836], [-1.54, 0.883, -13.836], [-1.54, 2.66, -12.142], [-0.002, -0.004, -12.142], [-3.078, -0.004, -12.142], [-1.539, 0.886, -10.408], [-3.077, 3.551, -10.408], [0.0, 3.551, -10.408], [-4.615, -0.889, -9.735], [-1.538, -0.889, -9.735], [-3.076, 1.776, -9.735], [-1.539, -0.889, -7.868], [-4.616, -0.889, -7.868], [-3.077, 1.776, -7.868], [-4.616, -2.666, -7.223], [-3.078, -0.001, -7.223], [-1.539, 2.664, -7.223], [-3.078, -0.001, -5.348], [-0.001, -0.0, -5.348], [-1.54, 2.664, -5.348], [-0.001, 1.776, -4.711], [-1.539, 4.44, -4.711], [-3.078, 1.776, -4.711], [0.0, 1.776, -2.831], [-1.538, 4.441, -2.831], [-3.077, 1.776, -2.831], [-1.538, 0.888, -2.204], [-3.077, -1.776, -2.204], [0.0, 3.553, -2.204], [-1.538, 0.888, -0.317], [-3.077, -1.776, -0.317], [0.0, 3.553, -0.317], [-3.077, 0.0, 0.314], [0.0, 0.0, 0.314], [-1.538, 2.664, 0.314], [-3.077, 0.0, 2.206], [0.0, 0.0, 2.206], [-1.538, 2.664, 2.206], [-1.538, 0.888, 2.831], [-3.077, -1.776, 2.831], [0.0, 3.553, 2.831], [-1.538, 0.889, 4.727], [-3.076, -1.776, 4.727], [0.0, 3.553, 4.727], [0.0, 1.777, 5.343], [-1.538, 4.442, 5.343], [-3.077, 1.777, 5.343], [-1.538, 4.442, 7.247], [-4.615, -0.887, 7.247], [-3.076, 1.778, 7.247], [-1.538, 2.666, 7.86], [-3.077, 0.001, 7.86], [-4.615, 2.666, 7.86], [-1.541, 2.664, 9.775], [-4.617, 2.665, 9.775], [-3.079, 0.0, 9.775], [-1.54, 4.441, 10.379], [-4.617, -0.888, 10.379], [-3.078, 1.777, 10.379], [-1.539, 2.664, 12.502], [-4.616, 2.664, 12.502], [-3.077, -0.001, 12.502], [-1.537, 0.887, 14.241], [-4.614, 0.887, 14.241], [-3.075, 3.551, 14.241], [-3.076, 1.774, 14.249], [-4.614, -0.89, 14.249], [-1.538, 4.439, 14.249], [-4.613, 2.664, 15.984], [-1.537, 2.664, 15.984], [-3.075, 0.0, 15.984], [-4.612, 0.888, 17.733], [-1.535, 0.888, 17.733], [-3.074, 3.552, 17.733], [-3.074, 1.775, 17.733], [-4.612, -0.889, 17.733], [-1.536, 4.44, 17.733], [-4.612, 2.666, 19.485], [-1.535, 2.666, 19.485], [-3.073, 0.001, 19.485], [-4.611, 0.889, 21.235], [-1.534, 0.889, 21.235], [-3.072, 3.553, 21.235], [-3.073, 1.776, 21.234], [-4.611, -0.888, 21.234], [-1.534, 4.441, 21.234], [-4.61, 2.667, 22.995], [-1.534, 2.667, 22.995], [-3.072, 0.002, 22.995]]}, "structure_relaxed_in_r2scan": {"lattice_angstrom": [[0.0, 5.329, 0.0], [-4.615, -2.664, 0.0], [-1.538, -2.662, 38.676]], "species": ["B", "B", "B", "B", "B", "B", "Hf", "Hf", "Hf", "C", "C", "C", "Si", "Si", "Si", "C", "C", "C", "Si", "Si", "Si", "C", "C", "C", "Si", "Si", "Si", "C", "C", "C", "Si", "Si", "Si", "C", "C", "C", "Si", "Si", "Si", "C", "C", "C", "Si", "Si", "Si", "C", "C", "C", "Si", "Si", "Si", "C", "C", "C", "Si", "Si", "Si", "C", "C", "C", "Si", "Si", "Si", "Hf", "Hf", "Hf", "B", "B", "B", "B", "B", "B", "Hf", "Hf", "Hf", "B", "B", "B", "B", "B", "B", "Hf", "Hf", "Hf", "B", "B", "B", "B", "B", "B", "Hf", "Hf", "Hf"], "cartesian_positions_angstrom": [[0.001, 1.774, -13.871], [-1.537, 4.438, -13.871], [-3.075, 1.774, -13.871], [0.0, 3.55, -13.872], [-3.076, -1.778, -13.872], [-1.538, 0.886, -13.872], [-1.538, 2.662, -12.162], [0.001, -0.002, -12.162], [-3.076, -0.002, -12.162], [-1.538, 0.887, -10.398], [-3.077, 3.551, -10.398], [-0.0, 3.551, -10.398], [-4.615, -0.89, -9.753], [-1.538, -0.89, -9.753], [-3.076, 1.775, -9.753], [-1.54, -0.888, -7.869], [-4.616, -0.888, -7.869], [-3.078, 1.776, -7.869], [-4.616, -2.665, -7.234], [-3.078, -0.0, -7.234], [-1.54, 2.664, -7.234], [-3.077, -0.001, -5.346], [0.0, -0.001, -5.346], [-1.538, 2.664, -5.346], [0.0, 1.776, -4.714], [-1.538, 4.44, -4.714], [-3.076, 1.776, -4.714], [0.0, 1.776, -2.831], [-1.538, 4.441, -2.831], [-3.077, 1.776, -2.831], [-1.538, 0.888, -2.204], [-3.077, -1.776, -2.204], [0.0, 3.553, -2.204], [-1.538, 0.888, -0.317], [-3.077, -1.776, -0.317], [0.0, 3.553, -0.317], [-3.077, 0.0, 0.314], [0.0, 0.0, 0.314], [-1.538, 2.664, 0.314], [-3.077, 0.0, 2.206], [0.0, 0.0, 2.206], [-1.538, 2.664, 2.206], [-1.538, 0.888, 2.831], [-3.077, -1.776, 2.831], [0.0, 3.553, 2.831], [-1.538, 0.889, 4.714], [-3.076, -1.776, 4.713], [0.0, 3.553, 4.714], [0.001, 1.777, 5.34], [-1.538, 4.442, 5.34], [-3.076, 1.777, 5.34], [-1.537, 4.441, 7.225], [-4.614, -0.888, 7.225], [-3.076, 1.776, 7.225], [-1.538, 2.665, 7.854], [-3.076, 0.0, 7.854], [-4.614, 2.665, 7.854], [-1.538, 2.664, 9.74], [-4.614, 2.664, 9.74], [-3.076, -0.0, 9.74], [-1.538, 4.441, 10.379], [-4.615, -0.888, 10.379], [-3.076, 1.776, 10.379], [-1.535, 2.663, 12.548], [-4.612, 2.663, 12.548], [-3.074, -0.001, 12.548], [-1.535, 0.887, 14.259], [-4.612, 0.887, 14.259], [-3.074, 3.552, 14.259], [-3.074, 1.776, 14.267], [-4.612, -0.889, 14.267], [-1.536, 4.44, 14.267], [-4.613, 2.664, 16.026], [-1.537, 2.664, 16.026], [-3.075, -0.0, 16.026], [-4.613, 0.888, 17.783], [-1.537, 0.888, 17.783], [-3.075, 3.552, 17.783], [-3.075, 1.776, 17.78], [-4.613, -0.888, 17.78], [-1.537, 4.441, 17.78], [-4.614, 2.665, 19.54], [-1.537, 2.665, 19.54], [-3.076, 0.0, 19.54], [-4.614, 0.888, 21.297], [-1.537, 0.888, 21.297], [-3.076, 3.553, 21.297], [-3.076, 1.777, 21.292], [-4.614, -0.888, 21.292], [-1.537, 4.441, 21.292], [-4.614, 2.665, 23.053], [-1.537, 2.665, 23.053], [-3.076, 0.0, 23.053]]}}], "notes_on_the_results": {"notes": ["the search could add or remove atoms at the chemical potentials given, as if from a reservoir, and the interface energy includes what that gained; had the two crystals been their only source, with pure elements left over, the same cells would give 3.15 J/m², or less if those elements reacted in turn"]}, "run_times": ["structure search with the learned potential PET-MAD, 2 runs (93 to 210 atoms): 328 to 810 s each on 16 vCPUs (Intel Xeon).", "r²SCAN relaxation in our DFT code (93 atoms): 99 s on 16 vCPUs (AMD EPYC).", "r²SCAN single point in our DFT code (93 atoms): 420 s on 16 vCPUs (Intel Xeon)."]}